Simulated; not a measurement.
{"formula": "C10H12MnN6O2Se2", "space_group": "P2_1/c", "property": "effective masses", "method": {"name": "r²SCAN+rVV10 without spin–orbit coupling or phonons, as the bare bands' conductivity masses, averaged over each edge's carriers at 300 K", "program": "The DFT code and BoltzTraP2 26.3.1"}, "notes": ["A carrier's mass is the harmonic mean over directions.", "The distance to the next band is the least at one k-point, among the states within 0.1 eV of the edge.", "The moments are held in their order, which a real crystal may have lost at 300 K. Another order, even of nearly the same energy, can halve or double a heavy mass.", "Values are capped at 50 mₑ. A heavier mass is only rough, and the interpolation's noise can make it far too light.", "Coordinates of k are in the reciprocal axes of the conventional cell.", "The remaining notes are on the crystal's structure and ground state.", "Without a U, the gap in r²SCAN+rVV10 of a compound with moments on an open d shell can be several times too narrow.", "r²SCAN+rVV10 can choose the wrong magnetic order, or give one to a crystal that really has none."], "caution": "Some of these results are doubtful; see the notes after them.", "structure": {"cell": {"a": 9.109, "b": 9.346, "c": 10.525, "beta": 116.86}, "sites": [["Mn", "2a", 0, 0, 0], ["C", "4e", 0.0825, 0.1809, 0.4414], ["C", "4e", 0.2299, 0.2349, 0.6765], ["C", "4e", 0.253, 0.0088, 0.5869], ["C", "4e", 0.2945, 0.6482, 0.4414], ["C", "4e", 0.2989, 0.0995, 0.7027], ["O", "4e", 0.1406, 0.562, 0.7192], ["N", "4e", 0.1205, 0.2239, 0.0458], ["N", "4e", 0.1446, 0.0498, 0.456], ["N", "4e", 0.1872, 0.5912, 0.4542], ["H", "4e", -0.0058, 0.2142, 0.3353], ["H", "4e", 0.13, 0.5283, 0.8048], ["H", "4e", 0.2438, 0.6157, 0.7572], ["H", "4e", 0.2635, 0.1864, 0.2608], ["H", "4e", 0.3041, 0.598, 0.0978], ["H", "4e", 0.3868, 0.0671, 0.8087], ["Se", "4e", 0.4554, 0.7336, 0.4178]], "relaxed_in": "r²SCAN+rVV10", "starting_structure": "a measured one from the Crystallography Open Database"}, "values": {"electron_mass_mₑ": 8.7, "electron_masses_by_direction_mₑ": {"along a": 4.5, "along b": 9.2, "normal to the ab plane": "over 50"}, "electron_density_of_states_mass_mₑ": 8.1, "effective_density_of_conduction_states_at_300_K_per_cm3": 5.8e+20, "conduction_bottom_at": "zone-boundary point k = (0.5, 0.5, −0.5)", "distance_to_the_next_conduction_band_of_its_spin_eV": 0.0, "hole_mass_mₑ": "over 50", "hole_masses_by_direction_mₑ": {"at 3° from [101]": "over 50", "along b": "over 50", "at 6° from [10−1]": "over 50"}, "hole_density_of_states_mass_mₑ": 17, "effective_density_of_valence_states_at_300_K_per_cm3": 1.8e+21, "valence_top_at": "zone-boundary point k = (0, 0.5, 0.5)", "distance_to_the_next_valence_band_of_its_spin_eV": 0.15}, "ground_state": {"method": "r²SCAN+rVV10", "program": "dft", "energy_above_hull_meV_per_atom": 227, "magnetic_order": "antiferromagnetic", "kind_of_order_is_decided_in_this_method": false}, "notes_on_the_results": {"notes": ["The conduction band comes within 0.02 eV of its bottom at the zone-boundary point k = (0.5, 0.5, 0) too.", "Electrons, whose edge lies at the zone-boundary point k = (0.5, 0.5, −0.5): 4.48 mₑ along a, 9.21 along b and 80 normal to the ab plane, with a harmonic mean of 8.71. Their band comes within 0.02 eV of that edge at the zone-boundary point k = (0.5, 0.5, 0), where the gap counts as direct. Their density-of-states mass, with all bands and valleys, is 8.14 mₑ. At the edge's own wavevector, the next band of its spin lies 0.15 eV higher. Among the states within 0.1 eV of the edge, that vertical distance falls to zero.", "The valence band comes within 0.02 eV of its top at the zone-boundary point k = (0.5, 0.5, 0) too.", "Holes, whose edge lies at the zone-boundary point k = (0, 0.5, 0.5): 190 mₑ at 3° from [101], 270 along b and 1500 at 6° from [10−1], with a harmonic mean of 310. Their band comes within 0.02 eV of that edge at the zone-boundary point k = (0.5, 0.5, 0), where the gap counts as direct. Their density-of-states mass, with all bands and valleys, is 17.1 mₑ. At the edge's own wavevector, the next band of its spin lies 0.21 eV lower. Among the states within 0.1 eV of the edge, that vertical distance falls to about 0.15 eV.", "The gap of these bands, 1.66 eV, is well under HSE06's, 3.33, so their edges may be other states than the real ones, or have other shapes.", "The remaining notes are on the crystal's structure and ground state.", "Its volume ends 5% smaller than in the measured structure from which it began. The calculation leaves out thermal and zero-point expansion.", "The magnetic order is undecided, since the lowest states are too close to rank with confidence. The spins lie 7.0 Å or more apart and hardly couple, so they would be paramagnetic at all but the lowest temperatures."], "on_the_method": {"known_error": "We have no test on magnets or on crystals of molecules or on bands as narrow as its electrons' and holes', whose masses depend strongly on the functional, and whose real carriers often hop as small polarons."}}, "run_times": {"this_property": ["r²SCAN+rVV10 single point with band energies, 6 runs (66 atoms, 48 k-points, spin-polarised): from 88 s (bands at 1 k-point) to 7.4 min (bands at 320 k-points) on 16 vCPUs (Intel Xeon), summing to 23 min.", "BoltzTraP2, band interpolation and Boltzmann transport (66 atoms, 14 bands, 322 irreducible k-points): 4 s on 4 vCPUs (Intel Xeon).", "Together these used 6.2 vCPU-hours."]}}